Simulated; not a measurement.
{"material": "amorphous Si₆₂Ba₃₃Sr₅ oxynitride with 35% N", "family": "silicate glasses and oxynitrides", "design": {"base": "Si", "second": "Ba", "second_percent": 33, "third": "Sr", "third_percent": 5, "fourth": null, "fourth_percent": 0, "nitrogen": 35}, "nominal_atomic_percent": {"Ba": 13.87, "N": 20.29, "O": 37.67, "Si": 26.06, "Sr": 2.1}, "method": "One cell of this glass, which learned potentials quenched from the melt and DFT then relaxed. One cell's values scatter about the glass's. Springs kept the hot anions from pairing. So fast a quench leaves more disorder than a real glass has, and the composition may really crystallise or unmix. VASP then calculated the cells in r²SCAN+rVV10 at one k-point, without spin. A cell counts as relaxed if no force is over 0.15 eV/Å. A learned potential proposes how the ions follow a strain or a field, and directions in which it slides are pinned. That can leave one cell's modulus a fifth too high. The moduli are Voigt's averages, an upper bound. Neighbours are counted within 1.32 times the cation's usual distance to its three nearest anions, and their means are over the cations. The mean bond length averages each kind of bond's median. The formation energy is from the elements' crystals and molecules, whose runs had their own cutoff and k-meshes, with no correction. The electrons' responses are plain r²SCAN's. The spectrum is of independent electrons on a finer mesh, with the empty bands raised by HSE06's shift. Tauc's line is fitted where α is 30,000 to 200,000 per cm, and no gap is given where it ends well below the cells' lowest transitions. The index is at 633 nm, from ε∞ in a finite field, with that spectrum's dispersion.", "check_against_measurements": {"summary": "Against measurements on dense films and bulk glasses of oxides and oxynitrides, this method's mean error, and its root-mean-square error in a change, were: density 1% low and 5% (45 cases); Young's modulus 18% low and 21% (29 cases); index 1% high and 3% (34 cases); dielectric constant κ 3% low and 37% (76 cases); Tauc gap 13% low and 23% (31 cases, and 1 with no value). Over amorphous materials of all sorts, they were 1% high and 2% for 50 bond lengths, and 1% high and 13% for 53 coordination numbers. No formation energy or thermal conductivity was compared.", "properties": {"density": {"bar": "met", "least_change_taken_as_resolved": "12%"}, "Young's modulus": {"bar": "missed, with an error in a change of 21% (23% among films), against a bar of 11% and 64% for predicting no change", "least_change_taken_as_resolved": "26%"}, "refractive index": {"bar": "missed, with an error in a change of 4.1% among films, against a bar of 3.5% and 19% for predicting no change", "least_change_taken_as_resolved": "7%"}, "dielectric constant κ": {"bar": "missed, with an error in a change of 37% (45% among films), against a bar of 15% and 90% for predicting no change", "least_change_taken_as_resolved": "57%"}, "Tauc gap": {"bar": "missed, with an error in a change of 23%, against a bar of 9% and 39% for predicting no change", "least_change_taken_as_resolved": "26%"}, "mean bond length": {"bar": "missed, with an error in a change of 2.7% among films, against a bar of 2% and 22% for predicting no change", "least_change_taken_as_resolved": "4%"}, "mean coordination number": {"bar": "missed, with an error in a change of 13% (15% among films), against a bar of 10% and 69% for predicting no change", "least_change_taken_as_resolved": "17%"}}}, "atoms_in_the_cell": {"Ba": 14, "N": 20, "O": 38, "Si": 26, "Sr": 2}, "density_g_per_cm3": 4.064, "youngs_modulus_gpa": 89.899, "mean_coordination": 5.452, "mean_bond_length_angstrom": 2.317, "formation_energy_ev_per_atom": -2.467, "bulk_modulus_gpa": 70.306, "shear_modulus_gpa": 34.929, "failures": [], "structure_from_the_learned_potential": {"cubic_cell_side_angstrom": 11.514, "positions_angstrom": {"Ba": [[7.614, 4.854, 8.05], [8.821, 5.284, 4.219], [7.742, 10.4, 10.644], [9.797, 10.716, 3.169], [0.33, 8.392, 0.197], [6.794, 1.517, 5.104], [2.989, 3.259, 6.893], [4.011, 11.504, 10.392], [1.336, 4.58, 3.087], [10.702, 4.43, 10.751], [4.32, 4.231, 11.078], [2.294, 7.462, 5.934], [7.82, 8.958, 6.945], [3.712, 7.263, 1.866]], "N": [[1.809, 2.166, 9.928], [3.117, 9.656, 4.22], [1.261, 7.82, 2.784], [3.461, 10.352, 7.688], [10.386, 1.808, 9.761], [9.321, 11.117, 8.275], [0.287, 9.212, 4.667], [0.436, 2.284, 7.416], [5.578, 10.18, 5.572], [9.287, 7.847, 0.154], [10.19, 4.696, 6.876], [4.872, 5.411, 6.622], [0.411, 0.952, 0.499], [8.026, 5.375, 10.953], [5.762, 8.032, 0.371], [11.427, 7.16, 7.056], [5.319, 6.264, 9.498], [9.052, 3.958, 1.655], [10.94, 8.922, 9.117], [9.837, 7.987, 2.958]], "O": [[2.152, 10.228, 0.177], [11.119, 0.476, 4.798], [6.311, 4.37, 1.552], [5.124, 2.192, 9.577], [10.864, 2.216, 2.689], [9.272, 1.289, 0.778], [7.653, 1.528, 9.205], [7.435, 7.856, 9.646], [10.289, 10.83, 10.809], [4.865, 7.534, 4.726], [3.889, 4.761, 2.405], [5.204, 2.694, 3.455], [5.163, 9.088, 9.504], [5.961, 5.179, 4.094], [4.371, 7.795, 7.469], [1.283, 10.796, 2.568], [0.509, 11.444, 8.842], [2.72, 1.194, 1.027], [7.87, 6.392, 2.007], [2.609, 8.262, 9.284], [5.818, 0.23, 7.803], [6.31, 2.779, 7.253], [2.932, 5.767, 8.498], [2.656, 6.354, 11.183], [11.161, 6.324, 4.588], [9.633, 6.571, 9.213], [7.184, 6.68, 5.87], [7.726, 9.175, 1.866], [1.415, 3.623, 0.687], [8.38, 1.641, 3.21], [1.565, 2.196, 4.147], [1.335, 5.026, 5.912], [10.665, 3.015, 5.053], [5.839, 10.751, 0.764], [5.363, 9.217, 2.884], [9.225, 2.244, 7.243], [0.62, 6.55, 9.639], [3.952, 0.885, 5.958]], "Si": [[5.695, 6.22, 5.384], [8.721, 7.803, 1.732], [11.487, 1.889, 4.189], [9.152, 1.256, 8.552], [10.614, 3.069, 6.714], [10.656, 10.502, 9.129], [1.586, 2.165, 0.085], [3.865, 8.968, 8.477], [4.511, 6.229, 8.03], [8.587, 6.912, 10.487], [6.167, 1.743, 8.452], [6.114, 9.313, 1.43], [11.394, 5.71, 6.247], [0.526, 1.631, 8.954], [11.292, 7.812, 3.767], [1.594, 9.374, 3.547], [11.013, 7.37, 8.617], [7.821, 4.981, 1.078], [4.637, 11.116, 6.702], [5.835, 7.691, 10.253], [1.611, 11.399, 1.081], [2.258, 6.698, 9.69], [5.314, 4.198, 2.909], [9.294, 2.369, 2.119], [4.75, 9.219, 4.431], [10.448, 0.89, 11.244]], "Sr": [[3.503, 0.889, 3.539], [1.095, 11.026, 6.396]]}}, "structure_relaxed_by_dft": {"cubic_cell_side_angstrom": 11.494, "positions_angstrom": {"Ba": [[7.643, 4.812, 8.047], [8.802, 5.303, 4.231], [7.657, 10.508, 10.606], [9.794, 10.711, 3.07], [0.385, 8.433, 0.165], [6.832, 1.443, 5.104], [2.992, 3.244, 6.938], [3.992, 0.014, 10.354], [1.306, 4.546, 3.114], [10.711, 4.475, 10.779], [4.334, 4.238, 11.09], [2.325, 7.419, 5.881], [7.597, 8.952, 7.081], [3.731, 7.234, 1.922]], "N": [[1.79, 2.184, 9.884], [3.154, 9.619, 4.133], [1.248, 7.79, 2.757], [3.437, 10.34, 7.689], [10.348, 1.826, 9.725], [9.258, 11.12, 8.254], [0.322, 9.203, 4.654], [0.417, 2.259, 7.368], [5.556, 10.16, 5.582], [9.41, 7.666, 0.19], [10.18, 4.701, 6.842], [4.837, 5.393, 6.613], [0.402, 0.959, 0.467], [7.973, 5.343, 10.92], [5.713, 8.016, 0.383], [0.023, 7.123, 7.079], [5.349, 6.27, 9.469], [9.052, 3.969, 1.663], [10.859, 8.9, 9.096], [9.795, 7.978, 3.003]], "O": [[2.192, 10.251, 0.178], [10.995, 0.462, 4.804], [6.299, 4.34, 1.57], [5.069, 2.227, 9.508], [10.822, 2.158, 2.661], [9.228, 1.289, 0.755], [7.614, 1.577, 9.171], [7.46, 7.884, 9.716], [10.233, 10.816, 10.778], [4.866, 7.505, 4.732], [3.876, 4.721, 2.451], [5.235, 2.66, 3.489], [5.202, 9.091, 9.461], [5.974, 5.16, 4.105], [4.362, 7.786, 7.459], [1.277, 10.782, 2.554], [0.475, 11.422, 8.814], [2.714, 1.24, 1.014], [7.833, 6.382, 2.001], [2.628, 8.251, 9.314], [5.796, 0.236, 7.79], [6.29, 2.784, 7.183], [2.934, 5.753, 8.515], [2.672, 6.336, 11.199], [11.16, 6.331, 4.602], [9.609, 6.527, 9.17], [7.174, 6.661, 5.908], [7.78, 9.158, 1.724], [1.399, 3.643, 0.681], [8.333, 1.623, 3.174], [1.532, 2.121, 4.135], [1.357, 4.981, 5.88], [10.64, 3.026, 5.008], [5.811, 10.745, 0.803], [5.492, 9.153, 2.923], [9.194, 2.266, 7.203], [0.618, 6.565, 9.671], [3.907, 0.874, 5.946]], "Si": [[5.692, 6.192, 5.396], [8.746, 7.753, 1.726], [11.427, 1.854, 4.172], [9.118, 1.284, 8.518], [10.596, 3.076, 6.674], [10.597, 10.483, 9.093], [1.573, 2.188, 0.064], [3.861, 8.957, 8.474], [4.508, 6.216, 8.024], [8.598, 6.867, 10.478], [6.132, 1.769, 8.399], [6.132, 9.286, 1.423], [11.409, 5.695, 6.242], [0.499, 1.636, 8.92], [11.277, 7.808, 3.768], [1.609, 9.35, 3.513], [10.992, 7.349, 8.605], [7.798, 4.965, 1.076], [4.601, 11.096, 6.695], [5.842, 7.685, 10.252], [1.612, 11.415, 1.075], [2.26, 6.687, 9.706], [5.317, 4.165, 2.936], [9.255, 2.367, 2.097], [4.776, 9.191, 4.416], [10.412, 0.901, 11.202]], "Sr": [[3.516, 0.896, 3.527], [1.081, 11.042, 6.361]]}}, "run_times": ["melt and quench on the learned potential PET-MAD-S 1.6 (with VASP's single points, to correct its pressure), 6 runs (97 to 100 atoms): 5,127 to 6,934 s each on 4 vCPUs (AMD EPYC, Intel Xeon).", "r²SCAN+rVV10 relaxation in VASP, 6 runs (97 to 100 atoms): 915 to 1,745 s each on 16 vCPUs (AMD EPYC).", "r²SCAN response to a field in VASP, 4 runs (97 to 100 atoms): 1,067 to 2,643 s each on 16 vCPUs (AMD EPYC, Intel Xeon).", "r²SCAN+rVV10 force constants in VASP, 4 runs (97 to 100 atoms): 654 to 891 s each on 16 vCPUs (AMD EPYC).", "r²SCAN+rVV10 elastic constants in VASP, 6 runs (97 to 100 atoms): 788 to 1,415 s each on 16 vCPUs (AMD EPYC, Intel Xeon).", "HSE06 levels in VASP, 4 runs (97 to 100 atoms): 214 to 232 s each on 16 vCPUs (Intel Xeon).", "r²SCAN optical spectrum in VASP, 4 runs (97 to 100 atoms): 798 to 1,164 s each on 16 vCPUs (AMD EPYC)."]}